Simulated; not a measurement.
{"formula": "C13H17NO", "space_group": "P2_1", "property": "effective masses", "method": {"name": "r²SCAN+rVV10 without spin–orbit coupling or phonons, as the bare bands' conductivity masses, averaged over each edge's carriers at 300 K", "program": "The DFT code and BoltzTraP2 26.3.1"}, "notes": ["A carrier's mass is the harmonic mean over directions.", "The distance to the next band is the least at one k-point, among the states within 0.1 eV of the edge.", "A density-of-states mass gives the effective density of states at 300 K, and can lie under the conductivity mass where a band isn't parabolic.", "Values are capped at 50 mₑ. A heavier mass is only rough, and the interpolation's noise can make it far too light.", "Coordinates of k are in the reciprocal axes of the conventional cell.", "The remaining notes are on the crystal's structure and ground state.", "In a crystal of molecules, the gap in r²SCAN+rVV10 was typically 35 to 45% narrower than by G₀W₀ in our tests."], "structure": {"cell": {"a": 5.144, "b": 6.468, "c": 15.927, "beta": 91.61}, "sites": [["C", "2a", 0.0012, 0, 0.284], ["C", "2a", 0.0598, 0.177, 0.3416], ["C", "2a", 0.0772, 1.0107, 0.6076], ["C", "2a", 0.117, 0.8405, 0.6593], ["C", "2a", 0.1381, 0.5165, 0.4473], ["C", "2a", 0.1622, 0.6311, 0.044], ["C", "2a", 0.1735, 0.7232, 0.1974], ["C", "2a", 0.192, 0.8057, 0.1079], ["C", "2a", 0.2784, 0.1852, 0.3953], ["C", "2a", 0.315, 0.3537, 0.4486], ["C", "2a", 0.3402, 0.3785, 0.1515], ["C", "2a", 0.3575, 0.4577, 0.0615], ["C", "2a", 0.374, 0.5546, 0.2146], ["H", "2a", -0.0213, 0.6597, 0.2056], ["H", "2a", 0.0351, 0.0675, 0.9532], ["H", "2a", 0.0432, 0.9242, 0.0972], ["H", "2a", 0.1661, 0.6474, 0.4892], ["H", "2a", 0.1823, 0.6912, 0.9802], ["H", "2a", 0.2139, 0.1383, 0.6101], ["H", "2a", 0.1494, 0.3059, 0.1594], ["H", "2a", 0.2848, 0.8313, 0.7015], ["H", "2a", 0.3261, 0.3311, 0.0168], ["H", "2a", 0.382, 0.8807, 0.102], ["H", "2a", 0.3896, 0.9405, 0.2701], ["H", "2a", 0.3548, 0.4991, 0.2789], ["H", "2a", 0.4194, 0.0605, 0.396], ["H", "2a", 0.4837, 0.3585, 0.4908], ["H", "2a", 0.4317, 0.1226, 0.7898], ["H", "2a", 0.4455, 0.0163, 0.9483], ["H", "2a", 0.4856, 0.2578, 0.164], ["O", "2a", 0.2266, 0.4606, 0.7384], ["N", "2a", 0.205, 0.8896, 0.2583]], "relaxed_in": "r²SCAN+rVV10", "starting_structure": "a measured one from the Crystallography Open Database"}, "values": {"electron_mass_mₑ": 7.0, "electron_masses_by_direction_mₑ": {"along a": 2.8, "along b": 15, "along c": "over 50"}, "electron_density_of_states_mass_mₑ": 6.7, "effective_density_of_conduction_states_at_300_K_per_cm3": 4.4e+20, "conduction_bottom_at": "zone-boundary point k = (0.5, 0, 0)", "distance_to_the_next_conduction_band_eV": 0.0, "hole_mass_mₑ": 9.8, "hole_masses_by_direction_mₑ": {"at 16° from a": 5.7, "at 16° from the normal to the ab plane": 12, "along b": 20}, "hole_density_of_states_mass_mₑ": 6.5, "effective_density_of_valence_states_at_300_K_per_cm3": 4.1e+20, "valence_top_at": "Γ", "distance_to_the_next_valence_band_eV": 0.0}, "ground_state": {"method": "r²SCAN+rVV10", "program": "dft", "energy_above_hull_meV_per_atom": 100, "magnetic_order": "none"}, "notes_on_the_results": {"notes": ["Electrons, whose edge lies at the zone-boundary point k = (0.5, 0, 0): 2.78 mₑ along a, 15.4 along b and 290 along c, with a harmonic mean of 7.01. Their density-of-states mass, with all bands and valleys, is 6.75 mₑ. At the edge's own wavevector, the next band lies 0.07 eV higher. Among the states within 0.1 eV of the edge, that vertical distance falls to zero.", "The remaining notes are on the crystal's structure and ground state.", "Its volume ends 7% smaller than in the measured structure from which it began. The calculation leaves out thermal and zero-point expansion."], "on_the_method": {"known_error": "We have no test on crystals of molecules or on bands as narrow as its electrons' and holes', whose masses depend strongly on the functional, and whose real carriers often hop as small polarons."}}, "run_times": {"this_property": ["r²SCAN+rVV10 single point with band energies, 5 runs (64 atoms, 24 k-points): from 22 s (bands at 33 k-points) to 86 s (bands at 320 k-points) on 16 vCPUs (AMD EPYC), summing to 4.4 min.", "BoltzTraP2, band interpolation and Boltzmann transport (64 atoms, 8 bands, 250 irreducible k-points): 3 s on 4 vCPUs (Intel Xeon).", "Together these used 71 vCPU-minutes."]}}